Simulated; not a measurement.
{"formula": "BaNiCu", "space_group": "P2_1/m", "property": "Bader charges", "method": {"name": "r²SCAN+rVV10, with Bader's analysis of the density", "program": "our DFT code", "known_error": "In our tests on over 100 crystals, our DFT code's and VASP's mean charges of an element differed by 0.01 e in the median, and by about 0.3 e at most, in perchlorates, where our DFT code's match a calculation with all the electrons."}, "notes": ["A Bader charge is not an oxidation state: in a salt it's usually smaller, and in an alloy it also counts how the atoms share the space.", "Our own script averages the atoms' charges, and gives any maximum of the density on a bond between two like atoms of a non-metal or metalloid to those atoms.", "Electrons between the atoms, as in an electride, count as an atom's unless the density has a maximum there."], "caution": "The crystal's structure or ground state is in some doubt; see the notes after the results.", "values": {"mean_charges_e": {"Ba": 0.82, "Ni": -0.42, "Cu": -0.39}, "mean_basin_volumes_Å3": {"Ba": 47.1, "Ni": 16.1, "Cu": 21.4}}, "structure": {"cell": {"a": 4.625, "b": 4.089, "c": 8.96, "beta": 93.55}, "sites": [["Ba", "2e", 0.2311, 0.25, 0.2774], ["Ni", "2e", 0.8742, 0.25, 0.9966], ["Cu", "2e", 0.3706, 0.25, 0.9434]], "relaxed_in": "r²SCAN+rVV10", "starting_structure": "a calculated one from the Alexandria database"}, "ground_state": {"method": "r²SCAN+rVV10", "program": "our DFT code", "energy_above_hull_meV_per_atom": 70, "magnetic_order": "antiferromagnetic"}, "notes_on_the_results": {"notes": ["The remaining notes are on the crystal's structure and ground state.", "DFT often gives a metal weak moments that the real one lacks, so this one's may not be real."]}, "run_times": {"this_property": ["Our DFT code, r²SCAN+rVV10 single point with Bader charges (12 atoms, 256 k-points, spin-polarised): 7.2 min on 16 vCPUs (AMD EPYC)."]}}